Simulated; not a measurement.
{"formula": "SrBePF", "space_group": "P4/nmm", "property": "band gap", "method": {"name": "HSE06, without phonons or spin–orbit coupling, but for the values that name the coupling", "program": "dft", "known_error": "In our tests on 150 semiconductors to which it gave 1 to 4 eV, HSE06 missed the measured gap by 0.3 eV on average, and was up to about 1 eV too narrow in ionic ones."}, "structure": {"origin_choice": 2, "cell": {"a": 3.83, "c": 8.908}, "sites": [["Sr", "2c", 0.25, 0.25, 0.3311], ["Be", "2a", 0.75, 0.25, 0], ["P", "2c", 0.25, 0.25, 0.8624], ["F", "2b", 0.75, 0.25, 0.5]], "relaxed_in": "r²SCAN", "starting_structure": "a calculated one, made by putting other elements into a structure from the Materials Project or the Crystallography Open Database and relaxing it with the learned potential PET-OMat"}, "values": {"band_gap_eV": 2.02, "gap_type": "direct", "valence_top_at": "Γ", "conduction_bottom_at": "Γ", "least_direct_gap_eV": 2.02, "band_gap_with_spin_orbit_eV": 1.99}, "ground_state": {"method": "r²SCAN", "program": "dft", "energy_above_hull_meV_per_atom": 0, "band_gap_eV": 1.7, "magnetic_order": "none"}, "notes_on_the_results": {"notes": ["The gap with spin–orbit coupling is HSE06's, less the 0.03 eV that the coupling takes from the gap in r²SCAN on this structure."]}, "run_times": {"this_property": ["HSE06 single point (8 atoms, 72 k-points): 5 s on 16 vCPUs (AMD EPYC).", "r²SCAN+SOC single point with band energies (8 atoms, 72 k-points, with a search for the band edges over many further k-points): 5 s on 16 vCPUs (AMD EPYC).", "Together these used 2.7 vCPU-minutes.", "Of these, the runs added for a study of the band edges with spin–orbit coupling (methods run: r²SCAN+SOC) used 80 vCPU-seconds.", "A calculation may also rest on runs that weren't added for it."]}}